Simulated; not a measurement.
{"formula": "Sr2InNbO6", "space_group": "P2_1/c", "property": "point defect", "of": {"defect": "interstitial H"}, "method": {"name": "r²SCAN supercell at one k-point, searched from several starting structures in PBEsol, corrected for its size, and set against HSE06's band edges", "program": "VASP 6.6.1, with our DFT code for the band edges and the permittivity, and pydefect 0.10.1 for the correction", "known_error": "Hydrogen's levels were 0.07 eV from measured ones on average in eight semiconductors, though in wide gaps it came out deep where a shallow state is also seen; formation energies were 0.5 eV off for Schottky and Frenkel pairs, nearly all in halides, and a like calculation of neutral oxygen vacancies was 0.8 eV off."}, "notes": ["Charges from +1 to −1 were calculated, in a supercell of 80 atoms whose images lie 11.5 Å apart. There, at one mean-value k-point, away from Γ, VASP relaxed eleven defect structures with PBEsol, and then, with r²SCAN, the best at each charge that the defect held. A relaxation stops, often at its first step in the second functional, once it is predicted to gain under 4 meV more in the first or 8 meV in the second, and that gain is counted. One that runs out of steps may have up to 50 meV left. The size correction (after Kumagai and Oba) uses a static permittivity of 23 to 26 by axis.", "Only its likeliest places were calculated, so a lower one may have been missed. Only the nearest neighbours are listed, so longer bonds may be left out. In such a compound of Nb, HSE06's gap may be too wide as well as too narrow, and the levels' depths err with it. The edges' error also passes into the formation energies of charged states, and of those with a shallow or localised carrier.", "The remaining notes are on the crystal's structure and ground state.", "In a wide-gap oxide of Ti, V, Nb, Ta, Mo or W, the gap in r²SCAN is typically 0 to 15% below the measured edge of absorption, by our tests."], "caution": "Some of these results are doubtful; see the notes after them.", "values": {"host_band_gap_eV": 5.28, "stable_charges": [1, -1], "further_charges_may_be_stable": true, "transition_levels": [{"charges": "+1/-1", "above_valence_band_eV": 4.2, "below_conduction_band_eV": 1.07}], "formation_energy_with_fermi_level_at_valence_band_top_eV": {"+1": -1.85, "-1": 6.55}, "formation_energy_with_fermi_level_in_mid_gap_eV": 0.79, "growth_for_these_energies": {"favours_the_defect": "most", "chemical_potentials_from_elements_at_0_K_eV": {"H": -0.71}, "in_equilibrium_with": ["H₂ gas at 1000 K and 1 bar"]}}, "structure": {"cell": {"a": 5.734, "b": 5.769, "c": 9.947, "beta": 125.29}, "sites": [["Sr", "4e", 0.2435, 0.0303, 0.7496], ["In", "2a", 0, 0, 0], ["Nb", "2d", 0.5, 0, 0.5], ["O", "4e", 0.1909, 0.206, 0.4646], ["O", "4e", 0.2579, 0.7257, 0.4623], ["O", "4e", 0.33, 0.0162, 0.2605]], "relaxed_in": "r²SCAN", "starting_structure": "a measured one from the Crystallography Open Database"}, "ground_state": {"method": "r²SCAN", "program": "our DFT code", "energy_above_hull_meV_per_atom": 0, "magnetic_order": "none"}, "notes_on_the_results": {"notes": ["Aligned by the mean electrostatic potential, HSE06's valence-band top lies 0.75 eV below r²SCAN's, and its conduction-band bottom 0.35 eV above r²SCAN's, whose gap is 4.18 eV with the supercell's settings. Unless it is said below, a deep level stays put while those edges move, so its depth changes by that edge's shift.", "The level (+1/−1) takes more than one electron at once, but there the charge 0 lies 0.06 eV higher with its electron self-trapped (and its self-interaction taken out), so near that a negative U isn't shown.", "At a charge of +1, it has 1 O at 0.99 Å. At a charge of −1, it has 1 Nb at 1.78 Å, 2 O at 2.07 to 2.10 Å and 2 Sr at 2.27 to 2.45 Å.", "The following capture's numbers are only for information, and aren't settled, since one of its two states is never stable. At a charge of 0 the defect can capture a hole from the valence-band top, which frees 4.27 eV. The atoms then move, by 2.2 amu^½ Å in mass-weighted distance, and give 0.95 eV to phonons, so the emission peaks at 3.32 eV. Of that relaxation, 0.34 eV is the correction for the cell's size, mostly for the ions' polarisation beyond it. The motion and its forces are only those within the cell. By the forces that set off that motion, the phonons' mean energy is 78 meV, and so the Huang–Rhys factor is 12. That makes the band 0.64 eV wide at half its height in the cold, and 0.67 eV at 300 K. The two states' parabolas cross 2.9 eV up, which is the classical barrier to capture without light. Any error in HSE06's gap passes into these energies. This capture is at the level (+1/0), 4.27 eV above the valence-band top and 1.01 eV below the conduction-band bottom. That isn't among the levels above, since the state at a charge of 0 misses being stable by 0.06 eV where it comes nearest. In that state the electron traps itself. 77% of its orbital is on one Nb. The Nb's 6 bonds to O, of 1.91 to 2.26 Å, change by between −0.02 and +0.11 Å.", "With the Fermi level at the valence-band top, the formation energy is 2.42 eV at a charge of 0. By these runs that charge is never stable.", "H₂ is taken as no richer than at 1000 K and 1 bar, and all else is at 0 K. Steam and hydrogen's other gaseous compounds are counted only as solids at 0 K, so in a crystal that hydrogen reduces easily the true formation energy is higher. With the Fermi level less than 1.85 eV above the valence-band top its energy is below zero, so it would form until it had pushed the Fermi level back.", "The remaining notes are on the crystal's structure and ground state.", "Learned potentials relaxed some other structures of this formula and put them higher, and DFT didn't calculate them, so one may still be lower."]}, "run_times": {"this_property": ["Our DFT code, r²SCAN single point (20 atoms, 36 k-points): 15 s on 4 vCPUs (AMD EPYC).", "Our DFT code, HSE06 single point with band energies (20 atoms, 24 k-points, bands at 5 k-points): 77 s on 16 vCPUs (AMD EPYC).", "Our DFT code, r²SCAN single point with band energies (20 atoms, 64 k-points, bands at 4 k-points): 15 s on 4 vCPUs (AMD EPYC).", "Our DFT code, r²SCAN DFPT Γ-point phonons, permittivity and Born charges with their ground state (20 atoms, 36 k-points, further k-points of its own for the field's response): 1.8 min on 16 vCPUs (Intel Xeon).", "pydefect, finite-size charge corrections, 16 runs: 2 to 4 s each on 4 vCPUs (AMD EPYC), summing to 51 s.", "Its runs, timed or not, include those on the perfect crystal, and any on an element, but not those behind its hull of competing phases."]}}